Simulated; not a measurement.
{"formula": "Ba3Cu2P4", "space_group": "C2/m", "property": "optical response and colour of a metal", "method": {"name": "r²SCAN", "program": "dft", "known_error": "In our tests on 21 metals, its reflectance near 633 nm missed the measured one by 4 percentage points in the median, but by 19 to 28 in copper, TiN and AuAl₂, and in an earlier test by 38 in VN."}, "notes": ["The spectrum is that of independent particles, without local fields or spin–orbit coupling. The free electrons' damping isn't calculated, but taken as 0.1 eV. The transitions between bands are smeared by 0.1 eV, and their lifetimes, which would smooth peaks and dips, are left out.", "A reflectance is a flat surface's at normal incidence, and the colour is that of its mirror reflection in daylight. They and ε are means over polarisations. The film is free-standing and has that mean ε, and the sunlight is AM1.5G. The sphere is far smaller than the wavelength, and a value for a range is a mean over photon energy. The dip is the lowest clear local minimum from 390 to 750 nm, and its place is only rough.", "r²SCAN puts the filled d bands of Cu too high, so any transitions from them begin too low, in a true metal by some tenths of an eV.", "The lowest plasmon is taken as the first energy at which ε₁ rises through zero with an ε₂ under 2, or under 5 if that zero is sharp. The strongest peak of energy loss can lie far higher. Over 8 eV ε₁ often grazes zero, so the plasmon can be many eV wide, and another zero could have counted. Its energy hasn't been tested against measurement."], "structure": {"cell": {"a": 11.794, "b": 4.197, "c": 8.391, "beta": 90.69}, "sites": [["Ba", "2a", 0, 0, 0], ["Ba", "4i", 0.338, 0, 0.3294], ["Cu", "4i", 0.388, 0, 0.7203], ["P", "4i", 0.0603, 0, 0.3869], ["P", "4i", 0.279, 0, 0.947]], "relaxed_in": "r²SCAN", "starting_structure": "a calculated one from the Alexandria database"}, "values": {"unscreened_plasma_energy_of_free_electrons_eV": 2.74, "least_unscreened_plasma_energy_over_polarisations_eV": 1.11, "polarisation_of_plasmon_and_onset": "in the direction in which the crystal conducts best", "lowest_plasmon_eV": 11.95, "interband_onset_eV": null, "reflectance_percent": {"450 nm": 35, "550 nm": 34, "633 nm": 33, "650 nm": 33}, "permittivity_at_633_nm": {"ε1": 6.2, "ε2": 8.6}, "dip_in_reflectance": {"wavelength_nm": 630, "reflectance_percent": 33}, "interband_ε2": {"0.5 eV": 29, "0.75 eV": 15, "1 eV": 7.3, "1.25 eV": 8.7, "1.5 eV": 8.1, "2 eV": 8.6, "3 eV": 9.6, "5 eV": 6.7}, "colour_CIELAB": {"L*": 65, "a*": 0, "b*": -2, "C*": 2}, "sunlight_absorbed_by_an_opaque_piece_percent": 60, "daylight_through_a_10_nm_film_percent": 42, "width_of_hyperbolic_range_eV": 0.0, "absorption_of_a_small_sphere_in_water_um2_per_um3": {"400 to 700 nm": 14, "700 to 1350 nm": 8.8}, "mean_interband_ε2_from_800_to_2500_nm": 12}, "ground_state": {"method": "r²SCAN", "program": "dft", "energy_above_hull_meV_per_atom": 81, "magnetic_order": "none"}, "notes_on_the_results": {"notes": ["The free electrons' plasma energy is 2.74 eV (3.6 along b, 2.8 at 36° from c and 1.1 at 37° from a). The plasmon is given for light polarised in the direction in which the crystal conducts best. That polarisation's ε₁ first rises through zero at 1.47 eV, but with an ε₂ of 7.3 that is too damped to count as a plasmon. The lowest zero that is sharp, or has little loss, is the plasmon at 11.95 eV.", "Up to 8 eV, the mean ε₂ of the transitions between bands has a local peak of 10 at 2.6 eV. For light polarised in the direction in which the crystal conducts best, the ε₂ of the transitions between bands is already over 1 at 0.3 eV, the lowest energy that is looked at, so no onset is given. A clear window, in which it stays under 1 just above the plasmon, is looked for only where the plasmon lies under 5 eV.", "At 633 nm, by axis, ε is 4.0 + 8.4i along b, 4.6 + 6.0i at 30° from a and 10 + 11i at 29° from c. Depending on the polarisation, the reflectance runs from 27 to 39%, a contrast of 12 points.", "Between 0.5 and 5 eV, a small sphere of it in water absorbs with its most prominent peak at 0.87 eV, where its cross-section for each volume is 7.2 μm² per μm³ and ε is −1.6 + 6.6i for the polarisation that absorbs most. By 5 eV that cross-section has risen further, to 51. The sphere's plasmon needs ε₁ near −3.5 and a small ε₂.", "From 3.66 eV to 7.05 eV, ε₁ is negative for one polarisation and positive for another, and that is the widest of several such stretches. But to count as hyperbolic it has to be larger in size than ε₂ in both, and no such range is 0.05 eV wide. Within that stretch it comes nearest at 6.20 eV, where ε is −1.9 + 7.2i at 35° from c and 1.9 + 7.7i at 36° from a."]}, "run_times": {"this_property": ["r²SCAN single point with independent-particle optics (9 atoms, 288 k-points, 144-point k-mesh for the optics, 119 bands, k·p interpolation between the k-points): 54 s on 4 vCPUs (AMD EPYC)."]}}